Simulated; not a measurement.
{"formula": "UV2O8", "space_group": "Pnma", "property": "effective masses", "method": {"name": "r²SCAN without spin–orbit coupling or phonons, as the bare bands' conductivity masses, averaged over each edge's carriers at 300 K", "program": "The DFT code and BoltzTraP2 26.3.1"}, "notes": ["A carrier's mass is the harmonic mean over directions.", "The distance to the next band is the least at one k-point, among the states within 0.1 eV of the edge.", "In reality an actinide's 5f bands are much changed by spin–orbit coupling and by correlation, which are left out, so the figures for any edge that is made of them are only a rough guide.", "Coordinates of k are in the reciprocal axes of the conventional cell.", "The remaining notes are on the crystal's structure and ground state.", "Where empty 5f levels set the gap, that in r²SCAN can be far narrower than a hybrid functional's, and we haven't tested it against measurement.", "With spin–orbit coupling a gap in r²SCAN is usually too narrow, so it needn't be nearer the real one than the gap without."], "caution": "Some of these results are doubtful; see the notes after them.", "values": {"electron_mass_mₑ": 13, "electron_masses_by_direction_mₑ": {"along b": 11, "along a": 12, "along c": 16}, "electron_density_of_states_mass_mₑ": 12, "effective_density_of_conduction_states_at_300_K_per_cm3": 1e+21, "conduction_bottom_at": "near k = (0.22, 0, 0)", "distance_to_the_next_conduction_band_eV": 0.0, "hole_mass_mₑ": 7.6, "hole_masses_by_direction_mₑ": {"along b": 4.2, "along c": 11, "along a": 14}, "hole_density_of_states_mass_mₑ": 9.5, "effective_density_of_valence_states_at_300_K_per_cm3": 7.4e+20, "valence_top_at": "near k = (0.22, 0, 0)", "distance_to_the_next_valence_band_eV": 0.0}, "structure": {"cell": {"a": 5.759, "b": 11.948, "c": 10.718}, "sites": [["U", "4c", 0.0664, 0.25, 0.1018], ["V", "8d", 0.17, 0.5717, 0.1683], ["O", "4c", 0.2993, 0.25, 0.9953], ["O", "4c", 0.3308, 0.25, 0.2849], ["O", "8d", 0.065, 0.1144, 0.7376], ["O", "8d", 0.1419, 0.6309, 0.0293], ["O", "8d", 0.1661, 0.0659, 0.1556]], "relaxed_in": "r²SCAN", "starting_structure": "a calculated one from the Materials Project"}, "ground_state": {"method": "r²SCAN", "program": "dft", "energy_above_hull_meV_per_atom": 0, "magnetic_order": "none"}, "notes_on_the_results": {"notes": ["The remaining notes are on the crystal's structure and ground state.", "Learned potentials relaxed some other structures of this formula and put them higher, and DFT didn't calculate them, so one may still be lower.", "The ground state's band edges weren't searched for again with spin–orbit coupling, so its gap with that may be too wide."], "on_the_method": {"known_error": "We have no test on bands as narrow as its electrons' and holes', whose masses depend strongly on the functional, and whose real carriers often hop as small polarons."}}, "run_times": {"this_property": ["r²SCAN single point with band energies, 5 runs (44 atoms, 16 k-points): from 19 s (bands at 22 k-points) to 1.9 min (bands at 320 k-points) on 16 vCPUs, summing to 5.6 min.", "r²SCAN single point with band energies (44 atoms, 16 k-points, bands at 2 k-points): 23 s on 4 vCPUs (AMD EPYC).", "BoltzTraP2, band interpolation and Boltzmann transport (44 atoms, 24 bands, 328 irreducible k-points): 5 s on 4 vCPUs (AMD EPYC).", "Together these used 92 vCPU-minutes."]}}